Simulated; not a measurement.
{"formula": "Ca4MgS5", "space_group": "Immm", "property": "surface energy and band edges", "of": {"face": "(0 1 0)", "termination": "Ca4MgS5, with Ca4MgS5 at 2.82 Å beneath it as cut"}, "method": {"name": "r²SCAN on a slab, with HSE06 for the band edges that are marked so", "program": "dft", "known_error": "In our tests on ten faces, ionisation energies were on average 0.4 eV off in HSE06 and 0.8 in r²SCAN, and up to 1.1 and 1.7 too low (MgO), and seven faces' affinities 0.3 and 0.4 eV off on average, and up to 0.9 and 1.2; the surface energy is untested."}, "notes": ["The cut breaks 10.2 Ca–S (2.82 Å) and 2.6 Mg–S (2.82 Å) bonds per nm², for the two new faces together.", "The slab is bare and stoichiometric. A learned potential (PET-OMat) chose its cut and starting positions, from which r²SCAN relaxed it, with its middle held. A reconstruction may have been missed.", "The remaining notes are on the crystal's structure and ground state.", "The gap in r²SCAN is typically 20 to 30% too narrow, by our tests."], "structure": {"cell": {"a": 3.95, "b": 5.636, "c": 19.79}, "sites": [["Ca", "4i", 0, 0, 0.1969], ["Ca", "4i", 0, 0, 0.4019], ["Mg", "2a", 0, 0, 0], ["S", "2d", 0.5, 0, 0.5], ["S", "4j", 0.5, 0, 0.0919], ["S", "4j", 0.5, 0, 0.2992]], "relaxed_in": "r²SCAN", "starting_structure": "a calculated one from the Alexandria database", "slab": {"atoms": 60, "thickness_A": 16.9, "surface_cell": {"a": 3.95, "b": 19.79, "gamma": 90.0}}}, "values": {"surface_energy_J_per_m2": 0.48, "ionisation_energy_eV": 5.05, "electron_affinity_eV": 2.13, "ionisation_energy_hse06_eV": 5.39, "electron_affinity_hse06_eV": 1.87, "gap_at_face_eV": 2.92, "tensile_surface_stress_averaged_over_directions_N_per_m": 1.1, "outer_atoms_move_out_from_slab_middle_A": {"Ca": -0.04, "Mg": -0.32, "S": {"least": -0.05, "greatest": 0.07}}}, "ground_state": {"method": "r²SCAN", "program": "dft", "energy_above_hull_meV_per_atom": 28, "magnetic_order": "none"}, "run_times": {"this_property": ["The learned potential PET-OMat, first guess at the structure, which DFT may not use (10 atoms): 10 s on 4 vCPUs (AMD EPYC).", "The learned potential PET-OMat, screening and relaxations of candidate slabs, 3 runs (at most 128 atoms): from 35 s (1 face) to 5.1 min (14 faces) on 16 vCPUs, summing to 6.9 min.", "r²SCAN relaxation in a fixed cell, 6 runs (cell with vacuum): from 17 s (40 atoms, 9 k-points, 4 steps) to 55 s (60 atoms, 9 k-points, 4 steps) on 16 vCPUs, summing to 3.1 min.", "r²SCAN single point, 7 runs (cell with vacuum): from 16 s (60 atoms, 6 k-points) to 42 s (60 atoms, 8 k-points) on 16 vCPUs, summing to 3.0 min.", "r²SCAN single point, 5 runs: from 23 s (10 atoms, 108 k-points) to 34 s (40 atoms, 4 k-points, cell with vacuum) on 4 vCPUs (Intel Xeon), summing to 2.3 min.", "r²SCAN single point with band energies, 3 runs (cell with vacuum): from 44 s (60 atoms, 12 k-points, bands at 15 k-points) to 82 s (80 atoms, 6 k-points, bands at 17 k-points) on 16 vCPUs (AMD EPYC), summing to 3.1 min.", "r²SCAN single point with band energies (10 atoms, 48 k-points, bands at 1 k-point): 10 s on 4 vCPUs (Intel Xeon).", "HSE06 single point with band energies (10 atoms, 48 k-points, bands at 2 k-points): 25 s on 16 vCPUs (AMD EPYC).", "HSE06 single point, 3 runs (cell with vacuum): from 39 s (40 atoms, 3 k-points) to 86 s (60 atoms, 4 k-points) on 16 vCPUs (AMD EPYC), summing to 2.8 min.", "Together these used 5.3 vCPU-hours.", "These runs were for 3 cuts of its faces together."]}}